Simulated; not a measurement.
{"formula": "Mg3Nb6O11", "space_group": "P-3m1", "property": "core-level binding energy in X-ray photoemission", "of": {"line": "Mg 2p3/2"}, "method": {"name": "HSE06 without the valence electrons' spin–orbit coupling, with a core electron taken out of one atom in a supercell of 80 atoms, and the valence electrons relaxed (ΔSCF)", "program": "dft", "known_error": "In our tests without moments, this calculation in HSE06 missed 25 measured lines of B to Ti by 0.45 eV on average, mostly on the low side."}, "notes": ["The hole leaves the supercell charged. The DFT code adds 0.32 eV for its periodic images, with the electrons' permittivity of 5.0 to 7.7 that it gives in r²SCAN.", "Counted from the valence band's top, an energy tells as much of that top as of the atom's charge, and a spectrum that is counted from the Fermi level would lie higher.", "The sites of Mg are numbered as the structure lists them, and a value without a site is the mean over its atoms.", "The energies are the calculation's own, with no measured line to set their scale. In the supercell, the DFT code's search for a lower state of the electrons was off. Satellites, vibrations and surfaces are left out."], "structure": {"cell": {"a": 6.049, "c": 7.467}, "sites": [["Mg", "1a", 0, 0, 0], ["Mg", "2d", "1/3", "2/3", 0.0765], ["Nb", "6i", 0.1544, 0.8456, 0.653], ["O", "2d", "1/3", "2/3", 0.8123], ["O", "3f", 0.5, 0, 0.5], ["O", "6i", 0.1559, 0.8441, 0.1733]], "relaxed_in": "r²SCAN", "starting_structure": "a measured one from the Crystallography Open Database"}, "values": {"binding_energy_from_the_valence_band_top_eV": 49.91, "binding_energy_from_the_valence_band_top_by_site_eV": {"Mg1": 49.81, "Mg2": 49.97}, "counted_from": "the valence band's top"}, "ground_state": {"method": "r²SCAN", "program": "dft", "energy_above_hull_meV_per_atom": 0, "magnetic_order": "none"}, "notes_on_the_results": {"notes": ["The same calculation in plain r²SCAN gives a mean of 51.61 eV. Part of that difference is the core's own, and alike in all of the element's crystals.", "The remaining notes are on the crystal's structure and ground state.", "At its size, the gap in r²SCAN is typically 20 to 40% too narrow, by our tests, and can be under half the real one."]}, "run_times": {"this_property": ["HSE06 single point (20 atoms, 36 k-points): 19 s on 16 vCPUs (AMD EPYC).", "r²SCAN DFPT permittivity and Born charges with their ground state (20 atoms, 144 k-points, 144-point k-mesh for the density and further k-points of its own for the field's response): 20 s on 16 vCPUs (AMD EPYC).", "pydefect, image-charge correction: 2 s on 4 vCPUs (AMD EPYC).", "HSE06 ΔSCF core-level binding energy from a ground state and a spin-polarised core-hole run, 2 runs (80 atoms, 9 k-points): 18 min each on 32 vCPUs (AMD EPYC).", "r²SCAN single point (20 atoms, 36 k-points): 6 s on 4 vCPUs (AMD EPYC).", "r²SCAN ΔSCF core-level binding energy from a ground state and a spin-polarised core-hole run, 2 runs (80 atoms, 9 k-points): 57 s to 2.1 min each on 16 vCPUs (AMD EPYC).", "Together these used 20 vCPU-hours."]}}